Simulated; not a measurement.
{"series": "Ions by the loss of NMe2 from Ge(NMe2)X2, in the gas", "what_changes": "the ligand X", "about": "These values are gathered from the members' own records, and the series may have further members that aren't given here. A pair of members is compared in the methods that have both. The methods disagree on it if two put it in opposite orders, each by more than any stated margin, and it's otherwise too close to tell if one is within that margin. Signs are counted likewise. A percentage is null where the mean size is within the margin. Agreement between methods doesn't show that they're right.", "quantities": [{"quantity": "the threshold at 0 K of dissociative attachment, with the electron on what is lost, in eV", "methods_and_checks": ["A threshold is the least energy that an electron has to bring for the parts at rest, with no barrier or resonance calculated, and a negative one means that the step gives out energy. Single points in PySCF, in a triple-zeta basis with diffuse functions (quadruple zeta for CCSD(T)), on ωB97X-D3(BJ) structures, with a shared spin–orbit shift and, unless the value is vertical, zero-point energy. A member may never have been made. Each ion has the lowest form that any start reached. Other isomers weren't searched for, and may lie lower. Thresholds of attachment aren't checked against measurements."], "members": [{"member": "e⁻ + GeH2(NMe2) → GeH2 + NMe2⁻ (X = H)", "ωB97M-V": 1.54, "PBE0-D3(BJ)": 1.73, "r²SCAN-D4": 1.75, "B2GP-PLYP-D3(BJ)": 1.73, "CCSD(T)": 1.62}, {"member": "e⁻ + GeMe2(NMe2) → GeMe2 + NMe2⁻ (X = Me)", "note": "GeMe2 keeps 1 imaginary mode, of up to 65i cm⁻¹, which pushing the atoms that way didn't remove.", "ωB97M-V": 1.47, "PBE0-D3(BJ)": 1.63, "r²SCAN-D4": 1.63, "B2GP-PLYP-D3(BJ)": 1.63, "CCSD(T)": 1.57}, {"member": "e⁻ + GeCl2(NMe2) → GeCl2 + NMe2⁻ (X = Cl)", "ωB97M-V": 0.68, "PBE0-D3(BJ)": 0.85, "r²SCAN-D4": 0.86, "B2GP-PLYP-D3(BJ)": 0.85, "CCSD(T)": 0.78}], "agreement": {"margin": 0.05, "all methods": {"on_each_member's_sign": {"agree": 3, "disagree": 0}, "on_each_pair's_order": {"agree": 2, "disagree": 0, "too_close_to_tell": 1}}, "PBE0-D3(BJ) against ωB97M-V": {"on_each_member's_sign": {"agree": 3, "disagree": 0}, "on_each_pair's_order": {"agree": 3, "disagree": 0}, "mean_difference": 0.173, "mean_absolute_difference_as_percent_of_the_mean_size": 14.1, "mean_absolute_difference_in_changes_between_members_as_percent_of_their_mean_size": 3.5}, "r²SCAN-D4 against ωB97M-V": {"on_each_member's_sign": {"agree": 3, "disagree": 0}, "on_each_pair's_order": {"agree": 3, "disagree": 0}, "mean_difference": 0.183, "mean_absolute_difference_as_percent_of_the_mean_size": 14.9, "mean_absolute_difference_in_changes_between_members_as_percent_of_their_mean_size": 5.8}, "B2GP-PLYP-D3(BJ) against ωB97M-V": {"on_each_member's_sign": {"agree": 3, "disagree": 0}, "on_each_pair's_order": {"agree": 3, "disagree": 0}, "mean_difference": 0.173, "mean_absolute_difference_as_percent_of_the_mean_size": 14.1, "mean_absolute_difference_in_changes_between_members_as_percent_of_their_mean_size": 3.5}, "CCSD(T) against ωB97M-V": {"on_each_member's_sign": {"agree": 3, "disagree": 0}, "on_each_pair's_order": {"agree": 2, "disagree": 0, "too_close_to_tell": 1}, "mean_difference": 0.0933, "mean_absolute_difference_as_percent_of_the_mean_size": 7.6, "mean_absolute_difference_in_changes_between_members_as_percent_of_their_mean_size": 2.3}}}, {"quantity": "the threshold at 0 K of dissociative ionisation, in eV", "methods_and_checks": ["A threshold is the least energy that an electron has to bring for the parts at rest, with no barrier or resonance calculated, and a negative one means that the step gives out energy. Single points in PySCF, in a triple-zeta basis with diffuse functions (quadruple zeta for CCSD(T)), on ωB97X-D3(BJ) structures, with a shared spin–orbit shift and, unless the value is vertical, zero-point energy. A member may never have been made. Each ion has the lowest form that any start reached. Other isomers weren't searched for, and may lie lower. The check that follows covers only the members that are marked as within it. On 16 measured thresholds of dissociative ionisation (of halomethanes, three hydrides and three carbonyls), ωB97M-V is off by a mean of 0.25 eV (2.1%), which passes the limit of 3% that was set beforehand, as do its trends."], "members": [{"member": "e⁻ + GeH2(NMe2) → GeH2⁺ (as loosely held pieces) + NMe2 + 2 e⁻ (X = H)", "note": "GeH2⁺ has 2 stretched or broken Ge–H bonds (2.19 Å) and 1 new H–H contact at a bonding distance (0.77 Å). Without the long bonds, its pieces are Ge (Hirshfeld charge +0.82) and H2 (Hirshfeld charge +0.18). So this value isn't comparable with an intact ion's.", "ωB97M-V": 10.74, "PBE0-D3(BJ)": 10.93, "r²SCAN-D4": 11.06, "B2GP-PLYP-D3(BJ)": 10.93, "CCSD(T)": 11.02}, {"member": "e⁻ + GeMe2(NMe2) → GeMe2⁺ + NMe2 + 2 e⁻ (X = Me)", "ωB97M-V": 9.78, "PBE0-D3(BJ)": 9.76, "r²SCAN-D4": 9.76, "B2GP-PLYP-D3(BJ)": 9.9, "CCSD(T)": 10.04}, {"member": "e⁻ + GeCl2(NMe2) → GeCl2⁺ + NMe2 + 2 e⁻ (X = Cl)", "ωB97M-V": 11.28, "PBE0-D3(BJ)": 11.28, "r²SCAN-D4": 11.25, "B2GP-PLYP-D3(BJ)": 11.4, "CCSD(T)": 11.45}], "agreement": {"margin": 0.05, "all methods": {"on_each_member's_sign": {"agree": 3, "disagree": 0}, "on_each_pair's_order": {"agree": 3, "disagree": 0}}, "PBE0-D3(BJ) against ωB97M-V": {"on_each_member's_sign": {"agree": 3, "disagree": 0}, "on_each_pair's_order": {"agree": 3, "disagree": 0}, "mean_difference": 0.0567, "mean_absolute_difference_as_percent_of_the_mean_size": 0.7, "mean_absolute_difference_in_changes_between_members_as_percent_of_their_mean_size": 14.0}, "r²SCAN-D4 against ωB97M-V": {"on_each_member's_sign": {"agree": 3, "disagree": 0}, "on_each_pair's_order": {"agree": 3, "disagree": 0}, "mean_difference": 0.09, "mean_absolute_difference_as_percent_of_the_mean_size": 1.2, "mean_absolute_difference_in_changes_between_members_as_percent_of_their_mean_size": 23.3}, "B2GP-PLYP-D3(BJ) against ωB97M-V": {"on_each_member's_sign": {"agree": 3, "disagree": 0}, "on_each_pair's_order": {"agree": 3, "disagree": 0}, "mean_difference": 0.143, "mean_absolute_difference_as_percent_of_the_mean_size": 1.4, "mean_absolute_difference_in_changes_between_members_as_percent_of_their_mean_size": 4.7}, "CCSD(T) against ωB97M-V": {"on_each_member's_sign": {"agree": 3, "disagree": 0}, "on_each_pair's_order": {"agree": 3, "disagree": 0}, "mean_difference": 0.237, "mean_absolute_difference_as_percent_of_the_mean_size": 2.2, "mean_absolute_difference_in_changes_between_members_as_percent_of_their_mean_size": 7.3}}}, {"quantity": "the threshold at 0 K of dissociative attachment, with the electron on what remains, in eV", "methods_and_checks": ["A threshold is the least energy that an electron has to bring for the parts at rest, with no barrier or resonance calculated, and a negative one means that the step gives out energy. Single points in PySCF, in a triple-zeta basis with diffuse functions (quadruple zeta for CCSD(T)), on ωB97X-D3(BJ) structures, with a shared spin–orbit shift and, unless the value is vertical, zero-point energy. A member may never have been made. Each ion has the lowest form that any start reached. Other isomers weren't searched for, and may lie lower. Thresholds of attachment aren't checked against measurements."], "members": [{"member": "e⁻ + GeH2(NMe2) → GeH2⁻ + NMe2 (X = H)", "ωB97M-V": 1.0, "PBE0-D3(BJ)": 0.97, "r²SCAN-D4": 0.86, "B2GP-PLYP-D3(BJ)": 1.16, "CCSD(T)": 1.07}, {"member": "e⁻ + GeMe2(NMe2) → GeMe2⁻ + NMe2 (X = Me)", "ωB97M-V": 1.48, "PBE0-D3(BJ)": 1.46, "r²SCAN-D4": 1.34, "B2GP-PLYP-D3(BJ)": 1.59, "CCSD(T)": 1.55}, {"member": "e⁻ + GeCl2(NMe2) → GeCl2⁻ + NMe2 (X = Cl)", "ωB97M-V": -0.27, "PBE0-D3(BJ)": -0.23, "r²SCAN-D4": -0.26, "B2GP-PLYP-D3(BJ)": -0.11, "CCSD(T)": -0.14}], "agreement": {"margin": 0.05, "all methods": {"on_each_member's_sign": {"agree": 3, "disagree": 0}, "on_each_pair's_order": {"agree": 3, "disagree": 0}}, "PBE0-D3(BJ) against ωB97M-V": {"on_each_member's_sign": {"agree": 3, "disagree": 0}, "on_each_pair's_order": {"agree": 3, "disagree": 0}, "mean_difference": -0.00333, "mean_absolute_difference_as_percent_of_the_mean_size": 3.3, "mean_absolute_difference_in_changes_between_members_as_percent_of_their_mean_size": 4.0}, "r²SCAN-D4 against ωB97M-V": {"on_each_member's_sign": {"agree": 3, "disagree": 0}, "on_each_pair's_order": {"agree": 3, "disagree": 0}, "mean_difference": -0.09, "mean_absolute_difference_as_percent_of_the_mean_size": 10.5, "mean_absolute_difference_in_changes_between_members_as_percent_of_their_mean_size": 8.6}, "B2GP-PLYP-D3(BJ) against ωB97M-V": {"on_each_member's_sign": {"agree": 3, "disagree": 0}, "on_each_pair's_order": {"agree": 3, "disagree": 0}, "mean_difference": 0.143, "mean_absolute_difference_as_percent_of_the_mean_size": 15.6, "mean_absolute_difference_in_changes_between_members_as_percent_of_their_mean_size": 2.9}, "CCSD(T) against ωB97M-V": {"on_each_member's_sign": {"agree": 3, "disagree": 0}, "on_each_pair's_order": {"agree": 3, "disagree": 0}, "mean_difference": 0.09, "mean_absolute_difference_as_percent_of_the_mean_size": 9.8, "mean_absolute_difference_in_changes_between_members_as_percent_of_their_mean_size": 3.4}}}]}